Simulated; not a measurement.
{"formula": "BaPtP2O7", "space_group": "Pnma", "property": "band gap", "method": {"name": "HSE06, without phonons or spin–orbit coupling, but for the values that name the coupling", "program": "dft", "known_error": "We have no test on such crystals, and in our tests on nine compounds of Pd, Pt or Ir without moments, none an oxide, fluoride or chloride, HSE06 missed the measured gap by 0.3 eV on average, either way."}, "notes": ["If this gap lies between the filled and the empty d levels of Pt, excitations within that shell can absorb light far below it.", "The change that spin–orbit coupling makes to the gap is from HSE06 made self-consistent with it.", "Coordinates of k are in the reciprocal axes of the conventional cell."], "values": {"band_gap_eV": 2.57, "gap_type": "direct", "valence_top_at": "zone-boundary point k = (0.5, 0, 0.5)", "conduction_bottom_at": "zone-boundary point k = (0.5, 0, 0.5)", "least_direct_gap_eV": 2.57, "band_gap_with_spin_orbit_eV": 2.57, "least_direct_gap_with_spin_orbit_eV": 2.57}, "structure": {"cell": {"a": 13.888, "b": 6.203, "c": 7.532}, "sites": [["Ba", "4c", 0.2386, 0.25, 0.2508], ["Pt", "4a", 0, 0, 0], ["P", "4c", 0.1205, 0.25, 0.7259], ["P", "4c", 0.4149, 0.25, 0.8164], ["O", "4c", 0.0239, 0.25, 0.6077], ["O", "4c", 0.2051, 0.25, 0.6046], ["O", "4c", 0.3451, 0.25, 0.9652], ["O", "8d", 0.0931, 0.5424, 0.2043], ["O", "8d", 0.1177, 0.0445, 0.8423]], "relaxed_in": "r²SCAN", "starting_structure": "a guess, made by putting other elements into another crystal's structure, and relaxing or resizing it with learned potentials"}, "ground_state": {"method": "r²SCAN", "program": "dft", "energy_above_hull_meV_per_atom": 0, "band_gap_eV": 1.28, "band_gap_with_spin_orbit_eV": 1.27, "magnetic_order": "none"}, "notes_on_the_results": {"notes": ["The valence bands are as high at Γ, to within 0.01 eV."]}, "run_times": {"this_property": ["HSE06 single point with band energies (44 atoms, 24 k-points, bands at 4 k-points): 33 s on 32 vCPUs (AMD EPYC).", "HSE06 single point with band energies (44 atoms, 8 k-points, bands at 1 k-point): 27 s on 16 vCPUs (AMD EPYC).", "HSE06+SOC single point with band energies (44 atoms, 8 k-points, bands at 1 k-point): 2.4 min on 32 vCPUs (AMD EPYC).", "Together these used 1.7 vCPU-hours."]}}